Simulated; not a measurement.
{"property": "XPS core-level shifts at a defect", "host": "germanium", "formula": "Ge", "space_group": "Fd-3m", "defect": "Sb on a site of Ge next to a vacancy of Ge", "symbol": "Sb_Ge–v_Ge(-3)", "charge": -3, "series": ["Core-level shifts of Sb in germanium", "Core-level shifts of the host's atoms around a guest on a site of Ge next to a vacancy of Ge in germanium"], "method": "Every value is calculated by DFT, and not measured, in the plane-wave PAW program VASP 6.6.1. The cell has 216 sites, on the measured lattice (at 298 K, doi:10.1107/S0021889875010965), with one mean-value k-point, a cutoff of 410 eV, a finer grid for the density than usual and the PAW files Ge_GW and Sb_d_GW. The Ge that gets a hole has Ge_d_GW instead, whose d shell is in the valence, both with the hole and without, but not in the relaxation or the table of atoms. The start is the lowest state of this charge in an earlier search of many sites, shapes and spins, in r²SCAN and HSE06. Its relaxation is in the meta-GGA r²SCAN, as a closed shell. That state's bonds, charges and core levels are used to choose at most three atoms, within 5.5 Å of the defect. On that structure, r²SCAN, the screened hybrid HSE06 and the GGA PBEsol give each one's binding energy as the difference of two total energies (ΔSCF), without and with a whole core hole. Its electron leaves the cell, the valence electrons relax, and the atoms and the other core electrons are held. The hole has no spin, and there is no spin–orbit coupling. Such an energy holds a constant of the PAW file, so only its shift is given, from a reference in the same supercell. Our own code aligns each cell with the perfect one by its far atoms' core levels, and takes out the potential of a charged defect's images, as Kumagai and Oba's point charges (Phys. Rev. B 89, 195205) in the crystal's calculated static permittivity. Bader charges are from critic2, with the smooth valence density summed in the whole density's basins, so they can differ from all-electron ones. The warm-ups start from neutral atoms' density, which in a charged cell draws a harmless warning from VASP's mixer (BRMIX).", "definitions": "A positive shift is to a higher binding energy. It's that between two peaks of one sample, with one Fermi level, in the limit of few defects. A defect that moves the Fermi level also moves all the peaks together, which isn't counted. A charged defect's own potential is counted, with no screening by free carriers or by a nearby defect of the other sign. The initial-state part is from the Kohn–Sham core level in the ground state, and the screening part is the rest, which is negative where the electrons screen the hole better than at the reference. The final state is the one that an SCF with a closed shell reached, and there are no satellites, widths or intensities. Few atoms lie beside a dilute defect, so a shift doesn't show that its peak could be seen. A small v is a vacancy.", "lab_check": "This method missed its lab check, whose mark was a mean miss of 25%. On 36 shifts of a host's atom with one or two known bonds changed, r²SCAN's mean miss was 0.63 eV, or 56% of the measured shifts' mean size (59% in HSE06 and 52% in PBEsol). Of the 34 that were measured at 0.3 eV or more, it gave 33 the right sign and 1 almost no shift, but it gave the smaller shift of Si–H in silicon the wrong sign. All are lines of O, C, Si, Ge or As, so no metal's line was checked, and none was measured at a lone defect in a bulk crystal. They are of the same bond at a surface, at an interface or in a film, where its strain, screening and charge differ. Our shift was too large in 13 of the 14 where our defect was charged (mostly O–H), and too small in 15 of the 22 where it was neutral. On 6 shifts between two forms of a guest, mostly in heavily doped or implanted samples, r²SCAN's mean miss was 2.55 eV (89%), with every sign right. Most of that miss is from two shifts in SiO₂ between forms of opposite charge, which it made about 2.5 times too large.", "known_error": "In our tests in r²SCAN, a cell about twice as large moved 35 shifts at 16 charged defects by a mean 0.02 eV (1.5% of their mean size) and at most 0.08, and 12 shifts at 6 neutral ones by a mean 0.04 eV (6%) and at most 0.15, at a deep defect in silicon. A cutoff of 600 eV with harder PAW files for the light elements moved 20 shifts by a mean 0.01 eV (0.7%). Like atoms' core levels in the perfect cells differ by up to 0.04 eV, and mostly by under 0.01, so a shift of under 0.1 eV means little. Searching 61 defects again, with three times the random moves, found a lower state at 7 of their 183 stable charges (4%).", "notes": ["With one k-point, atoms that should be alike beside a deep defect in silicon can differ in their places and shifts, and the most shifted of them is the one given. This host's narrow gap probably gives it the same error."], "lines": [{"line": "Sb 3d", "atom": "Sb1", "which": "the defect's own Sb", "neighbours_in_r²SCAN": "6 Ge at 2.66 to 3.28 Å", "Bader_charge_in_r²SCAN_e": 0.16, "against": "the line of Sb_Ge(+1) in the same crystal", "note": "With the hole the lowest empty level lies only 0.16 eV in PBEsol above the highest filled one, at this k-point. So some charge may have fallen towards that hole, or another final state may lie close by, and this shift is less sure.", "shift_eV": {"r²SCAN": -1.4, "HSE06": -1.39, "PBEsol": -1.26}, "agreement_between_methods": "The three methods agree on the sign. They span 0.14 eV, or 10% of their mean size.", "parts_in_r²SCAN_eV": {"initial_state": -1.39, "screening": -0.01}, "alignment_and_images_included_in_r²SCAN_eV": -0.62, "reference_sites_in_r²SCAN": [{"neighbours": "4 Ge at 2.62 to 2.63 Å", "Bader_charge_e": -0.01}]}, {"line": "Ge 2p", "atom": "Ge5", "which": "the Ge whose bonds the defect changes most, or one of several such, which is on or near a site of its own, 2.7 Å from the nearest part of the defect", "neighbours_in_r²SCAN": "3 Ge at 2.45 to 2.46 Å and 1 Sb at 2.66 Å", "Bader_charge_in_r²SCAN_e": -0.06, "against": "the line of Ge in the perfect crystal", "note": "With the hole the lowest empty level lies only 0.15 eV in PBEsol above the highest filled one, at this k-point. So some charge may have fallen towards that hole, or another final state may lie close by, and this shift is less sure.", "shift_eV": {"r²SCAN": -0.6, "HSE06": -0.59, "PBEsol": -0.56}, "agreement_between_methods": "The three methods agree on the sign. They span 0.04 eV, or 7% of their mean size.", "parts_in_r²SCAN_eV": {"initial_state": -0.53, "screening": -0.07}, "alignment_and_images_included_in_r²SCAN_eV": -0.43, "reference_sites_in_r²SCAN": [{"neighbours": "4 Ge at 2.45 Å", "Bader_charge_e": 0.0}]}, {"line": "Ge 2p", "atom": "Ge4", "which": "of the Ge at and around the defect, the one with the largest initial-state shift, which is on or near a site of its own, 2.0 Å from the nearest part of the defect", "neighbours_in_r²SCAN": "4 Ge at 2.49 to 3.20 Å", "Bader_charge_in_r²SCAN_e": 0.05, "against": "the line of Ge in the perfect crystal", "shift_eV": {"r²SCAN": -1.22, "HSE06": -1.22, "PBEsol": -1.09}, "agreement_between_methods": "The three methods agree on the sign. They span 0.13 eV, or 11% of their mean size.", "parts_in_r²SCAN_eV": {"initial_state": -1.21, "screening": -0.01}, "alignment_and_images_included_in_r²SCAN_eV": -0.43, "reference_sites_in_r²SCAN": [{"neighbours": "4 Ge at 2.45 Å", "Bader_charge_e": 0.0}]}], "structure_in_r²SCAN": {"shape": "One Sb lies 0.47 Å from a 4-fold site of Ge, with 6 Ge at 2.66 to 3.28 Å. A 4-fold site of Ge is empty, 1.98 Å from the Sb.", "largest_force_eV_per_Å": 0.02, "triplet_above_the_closed_shell_at_this_structure_and_k_point_eV": 0.43, "nearest_and_most_shifted_atoms": {"columns": "atom, x, y and z (Å from the defect's middle), Bader charge (e), and initial-state shift (eV; Ge 2p and Sb 3d) from its own site in the perfect crystal, or for one of the defect's own atoms from its reference. The initial-state shifts of Ge are rough here, with the d shell frozen, which has moved them by up to 0.6 eV, or more than their size", "rows": ["Sb1 -0.567 -0.568 -0.581 +0.16 -1.39", "Ge2 1.703 1.704 -0.522 +0.08 -0.98", "Ge3 -0.572 1.765 1.730 +0.05 -1.10", "Ge4 1.764 -0.572 1.730 +0.05 -1.10", "Ge5 -2.274 0.583 -2.258 -0.06 -0.51", "Ge6 0.583 -2.275 -2.259 -0.06 -0.51", "Ge7 -2.263 -2.263 0.588 -0.05 -0.51", "Ge8 3.310 0.633 -2.141 -0.03 -0.71", "Ge9 0.632 3.311 -2.141 -0.03 -0.71", "Ge10 -2.161 0.653 3.328 -0.02 -0.69", "Ge11 0.652 -2.161 3.328 -0.02 -0.69", "Ge12 3.310 3.311 0.538 -0.03 -0.71", "Ge13 3.334 -2.187 0.657 -0.03 -0.73", "Ge14 3.326 0.508 3.345 -0.03 -0.72", "Ge15 -2.188 3.335 0.658 -0.03 -0.73", "Ge16 0.507 3.327 3.345 -0.03 -0.72"]}, "references": {"Sb_Ge(+1)": "One Sb lies on a 4-fold site of Ge, with 4 Ge at 2.62 to 2.63 Å."}, "primitive_cell_Å": ["0.0000 2.8289 -2.8289", "-2.8285 -2.8288 0.0000", "0.0000 2.8289 2.8289"], "supercell_matrix": [[3, 6, 3], [3, 0, 3], [3, 0, -3]], "nearest_image_Å": 17}, "run_times": ["r²SCAN relaxation in VASP, with core levels and a triplet's single point, 2 runs (215 to 216 atoms): 1,957 to 2,222 s each on 16 vCPUs (AMD EPYC, Intel Xeon).", "r²SCAN relaxation of the perfect cell in VASP, with core levels (216 atoms): 403 s on 16 vCPUs (AMD EPYC).", "r²SCAN single point in VASP, and its Bader charges in critic2, 3 runs (215 to 216 atoms): 751 to 897 s each on 16 vCPUs (AMD EPYC).", "r²SCAN single points without a core hole and with each, in VASP, from a semilocal warm-up, 5 runs (215 to 216 atoms): 804 to 1,335 s each on 16 vCPUs (AMD EPYC, Intel Xeon).", "HSE06 single point without a core hole, in VASP, from a semilocal warm-up, 6 runs (215 to 216 atoms): 1,335 to 2,945 s each on 16 vCPUs (AMD EPYC, Intel Xeon).", "HSE06 single point with a core hole, in VASP, from a semilocal warm-up, 5 runs (215 to 216 atoms): 1,995 to 3,366 s each on 16 vCPUs (AMD EPYC, Intel Xeon).", "PBEsol single points without a core hole and with each, in VASP, from a semilocal warm-up, 5 runs (215 to 216 atoms): 379 to 574 s each on 16 vCPUs (AMD EPYC, Intel Xeon).", "PBEsol single point without a core hole, in VASP, from a semilocal warm-up (216 atoms): 180 s on 16 vCPUs (AMD EPYC)."]}